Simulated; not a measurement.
{"formula": "SrUHfS6", "space_group": "P-31c", "property": "orbital make-up of the electronic states", "method": {"name": "r²SCAN+rVV10, with Löwdin's projections of the states", "program": "our DFT code", "known_error": "In our tests on 61 crystals, our DFT code and VASP agreed within 0.05 eV on a centre and 1 point on a share nine times in ten, but another choice of orbitals often changes a share by 10 to 60% of itself, and typically moves a centre by 0.1 eV, or by 0.3 for an early metal's d and 0.7 for a metal's p."}, "notes": ["Our DFT code projects the states on free atoms' orbitals, made orthogonal by Löwdin's method, and our own script averages over energy, so counts and shares are approximate.", "A shell's centre is the mean energy of the middle 80% of its filled states, over all its element's atoms, and its marks are the means around their 10% and 90% points. Its count includes its share of the bonds, so a formally empty shell has one too.", "In reality the 5f states of U are much changed by spin–orbit coupling and by correlation, which are left out, so their figures are only a rough guide.", "The shares of the highest filled and the lowest empty state are means over any states that are degenerate with them. Those within 0.3 eV can differ, since a flatter band nearby can outweigh that state.", "The rest of the states lies in shells that aren't named, such as most elements' outer s, or in no orbital, as between the atoms. Most metals' empty p shells aren't projected on, so their neighbours' counts and shares take in part of that weight.", "The empty d shell of Sr is projected on for the shares, and not for the counts.", "The d shells of Sr and U are wide enough to take in part of the neighbours' states, so their weight in the filled states can be too high.", "These states are calculated without spin–orbit coupling, which would split Hf 5d.", "The remaining notes are on the crystal's structure and ground state.", "The gap in r²SCAN+rVV10 is typically 20 to 30% too narrow, by our tests.", "With spin–orbit coupling a gap in r²SCAN+rVV10 is usually too narrow, so it needn't be nearer the real one than the gap without."], "values": {"filled_shells": {"U 6d": {"electrons_per_atom": 2.9, "centre_eV": null, "lower_mark_eV": null, "upper_mark_eV": -1.2}, "U 5f": {"electrons_per_atom": 2.8, "centre_eV": -1.0, "lower_mark_eV": -2.4, "upper_mark_eV": -0.4}, "Hf 5d": {"electrons_per_atom": 2.6, "centre_eV": null, "lower_mark_eV": null, "upper_mark_eV": -1.2}, "S 3p": {"electrons_per_atom": 4.6, "centre_eV": -1.7, "lower_mark_eV": -3.2, "upper_mark_eV": -0.4}}, "shares_within_0.3_eV_of_the_valence_band_top_percent": {"S 3p": 87, "U 5f": 7, "U 6d": 2, "Hf 5d": 1, "Sr 4d": 1, "the rest": 2}, "shares_within_0.3_eV_of_the_conduction_band_bottom_percent": {"U 5f": 93, "S 3p": 3, "Hf 5d": 2, "the rest": 1}, "shares_of_the_highest_filled_state_percent": {"S 3p": 90, "U 5f": 4, "U 6d": 2, "Sr 4d": 1, "Hf 5d": 1, "the rest": 2}, "shares_of_the_lowest_empty_state_percent": {"U 5f": 99, "S 3p": 1}}, "structure": {"cell": {"a": 6.587, "c": 12.556}, "sites": [["Sr", "2b", 0, 0, 0], ["U", "2c", "1/3", "2/3", 0.25], ["Hf", "2d", "2/3", "1/3", 0.25], ["S", "12i", 0.0018, 0.3765, 0.6332]], "relaxed_in": "r²SCAN+rVV10", "starting_structure": "a calculated one from the Alexandria database"}, "ground_state": {"method": "r²SCAN+rVV10", "program": "our DFT code", "energy_above_hull_meV_per_atom": 94, "magnetic_order": "none"}, "notes_on_the_results": {"notes": ["Part of U 6d lies far down, among the s bands, which pull its lower mark down to −11.7 eV, and can pull its centre too, which comes out at −4.37 eV, so neither is given as a value.", "Part of Hf 5d lies far down, among the s bands, which pull its lower mark down to −10.8 eV, and can pull its centre too, which comes out at −3.13 eV, so neither is given as a value.", "Energies are from the valence-band top, and states are counted down to −12 eV, or −17 for U 6d, Hf 5d and S 3p. A shell may have gaps between its marks, so its centre is a mean and needn't be a level. Weight in a distant band can pull a mark far out, and the centre too."]}, "run_times": {"this_property": ["Our DFT code, r²SCAN+rVV10 single point with density of states, 2 runs (18 atoms, 75 k-points, 500-point k-mesh for the density of states): 30 to 38 s each on 16 vCPUs (Intel Xeon).", "Of these, the runs added for the analysis of the shells (methods run: r²SCAN+rVV10) used 10 vCPU-minutes.", "Of these, the runs added for the analysis of the band edges (methods run: r²SCAN+rVV10) used 8.0 vCPU-minutes.", "A calculation may also rest on runs that weren't added for it."]}}